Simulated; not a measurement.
{"formula": "Rb2PtC2", "space_group": "P-3m1", "property": "Seebeck coefficient against doping and temperature", "of": {"carriers": "electrons"}, "method": {"name": "Boltzmann equation at a constant relaxation time, on HSE06's bands with spin–orbit coupling, as our own script fitted them to its levels and r²SCAN's", "program": "The DFT code and BoltzTraP2 26.3.1", "known_error": "In our tests on 16 doped crystals with gaps under 1 eV in r²SCAN, it missed 66 measured coefficients by 20 μV/K in the median, and nine in ten by under 70."}, "notes": ["BoltzTraP2 interpolated the bands from 377 k-points that symmetry leaves distinct, and misses further points near the edges by about 1 meV.", "Each mass is that of one parabolic band with as many electrons and the same conductivity or Seebeck coefficient.", "The values without an axis are for grains of all orientations side by side.", "While one sign of carrier conducts, the coefficient depends on how the relaxation time changes with energy, and not on its length. The second set of values has scattering in proportion to the density of states, which in doped crystals missed measurements by more, nearly always falling short, and sometimes had the wrong sign.", "The highest power factor is sought among the dopings of 10¹⁷ to 10²¹ per cm³ that give the coefficient the carriers' own sign, and leave the Fermi level within 0.5 eV of the gap.", "Doping only moves the Fermi level in the static crystal's bands, which is crude at 10²¹ per cm³. Phonon drag and polarons are left out, and whether the crystal can be so doped or so heated isn't calculated.", "The remaining notes are on the crystal's structure and ground state.", "In an intermetallic compound, boride, carbide or silicide of a transition metal, the gap in r²SCAN can be too wide as well as too narrow.", "With spin–orbit coupling a gap in r²SCAN is usually too narrow, so it needn't be nearer the real one than the gap without."], "caution": "Some of these results are doubtful; see the notes after them.", "structure": {"cell": {"a": 5.397, "c": 5.207}, "sites": [["Rb", "2d", "1/3", "2/3", 0.281], ["Pt", "1a", 0, 0, 0], ["C", "2c", 0, 0, 0.3784]], "relaxed_in": "r²SCAN", "starting_structure": "a measured one from the Crystallography Open Database"}, "values": {"net_doping_per_cm3": [1e+18, 1e+19, 1e+20, 1e+21], "seebeck_coefficient_microvolt_per_K": {"300 K": [-492, -296, -124, -35], "600 K": [-587, -390, -202, -64], "900 K": [-641, -444, -252, -88]}, "seebeck_coefficient_with_scattering_by_density_of_states_microvolt_per_K": {"300 K": [-438, -245, -83, -16], "600 K": [-528, -331, -146, -36], "900 K": [-582, -384, -194, -56]}, "seebeck_coefficient_by_axis_microvolt_per_K": {"a": {"300 K": [-491, -296, -122, -15], "600 K": [-578, -381, -191, -34], "900 K": [-623, -425, -230, -54]}, "c": {"300 K": [-492, -297, -125, -40], "600 K": [-590, -393, -206, -71], "900 K": [-647, -451, -258, -95]}}, "conductivity_over_relaxation_time_1e18_per_ohm_m_s": {"300 K": [0.079, 0.79, 7.5, 56], "600 K": [0.072, 0.72, 6.9, 54], "900 K": [0.066, 0.65, 6.3, 51]}, "conductivity_over_relaxation_time_by_axis_1e18_per_ohm_m_s": {"a": {"300 K": [0.032, 0.32, 3.0, 17], "600 K": [0.028, 0.28, 2.7, 16], "900 K": [0.024, 0.24, 2.3, 14]}, "c": {"300 K": [0.17, 1.7, 16, 130], "600 K": [0.16, 1.6, 15, 130], "900 K": [0.15, 1.5, 14, 120]}}, "undoped_seebeck_coefficient_microvolt_per_K": {"900 K": -38}, "undoped_seebeck_coefficient_with_scattering_by_density_of_states_microvolt_per_K": {"900 K": -482}, "undoped_seebeck_coefficient_by_axis_microvolt_per_K": {"a": {"900 K": -918}, "c": {"900 K": 99}}, "undoped_conductivity_over_relaxation_time_1e18_per_ohm_m_s": {"900 K": 0.0035}, "undoped_conductivity_over_relaxation_time_by_axis_1e18_per_ohm_m_s": {"a": {"900 K": 0.00071}, "c": {"900 K": 0.0092}}, "undoped_carriers_of_each_sign_per_cm3": {"900 K": 2.9e+16}, "fermi_level_above_the_conduction_band_bottom_eV": {"300 K": [-0.08, -0.02, 0.07, 0.29], "600 K": [-0.23, -0.1, 0.03, 0.28], "900 K": [-0.39, -0.21, -0.02, 0.27]}, "conductivity_mass_in_electron_masses": {"300 K": [0.36, 0.36, 0.38, 0.5], "600 K": [0.39, 0.39, 0.41, 0.53], "900 K": [0.43, 0.43, 0.44, 0.56]}, "seebeck_mass_in_electron_masses": {"300 K": [0.99, 0.99, 1.0, 1.2], "600 K": [1.0, 1.0, 1.1, 1.1], "900 K": [1.1, 1.1, 1.1, 1.0]}, "highest_power_factor_over_relaxation_time_1e10_W_per_m_K2_s": {"300 K": 12, "600 K": 32, "900 K": 51}, "doping_at_that_power_factor_per_cm3": {"300 K": 9e+19, "600 K": 3e+20, "900 K": 4e+20}, "seebeck_coefficient_at_that_power_factor_microvolt_per_K": {"300 K": -134, "600 K": -138, "900 K": -156}, "gap_of_these_bands_eV": 1.49}, "ground_state": {"method": "r²SCAN", "program": "dft", "energy_above_hull_meV_per_atom": 0, "magnetic_order": "none"}, "notes_on_the_results": {"notes": ["The bands are r²SCAN's, corrected by a fit to HSE06's own levels at 61 k-points. Near the edges the fit misses a point that is left out of it by about 1 meV, on average.", "The bands have a gap of 1.49 eV, against a gap of 0.95 eV in r²SCAN with spin–orbit coupling.", "Within 0.3 eV of their bottom, the conduction bands have minima at L (3 valleys). Valleys with a barrier of under 15 meV between them count as one.", "The undoped values hang on the gap, and the coefficient above all on the assumption that electrons and holes have the same relaxation time. At 900 K they hold only for a perfect crystal, since a real one's defects can outnumber so few carriers. At 900 K the coefficient can be tens of μV/K off, since the sums count no state over 18 kT from the Fermi level. At 300 and 600 K the gap is too wide for the sums to give them."]}, "run_times": {"this_property": ["r²SCAN+SOC single point with band energies, 4 runs (5 atoms, 5×5×5 k-mesh): from 7 s (bands at 42 k-points) to 12 s (bands at 247 k-points) on 16 vCPUs (AMD EPYC), summing to 39 s.", "r²SCAN+SOC single point with band energies, 2 runs (5 atoms, 5×5×5 k-mesh): 9 s (bands at 7 k-points) and 11 s (bands at 13 k-points) on 4 vCPUs (AMD EPYC).", "Gaussian-process model of a hybrid's correction to the bands, 3 runs: 1 to 2 s each on 4 vCPUs, summing to 4 s.", "HSE06+SOC single point with band energies, 2 runs (5 atoms, 4×4×4 k-mesh, light settings): 65 s (bands at 28 k-points) and 67 s (bands at 20 k-points) on 16 vCPUs (AMD EPYC).", "BoltzTraP2, band interpolation and Boltzmann transport (5 atoms, 4 bands, 377 irreducible k-points): 4 s on 4 vCPUs (Intel Xeon).", "BoltzTraP2, band interpolation and search for valleys (5 atoms, 4 bands, 377 irreducible k-points): 3 s on 4 vCPUs (Intel Xeon).", "Together these used 48 vCPU-minutes."]}}